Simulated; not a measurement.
{"formula": "Ir2PtZn4", "space_group": "Cmmm", "property": "optical response and colour of a metal", "method": {"name": "r²SCAN", "program": "dft", "known_error": "In our tests on 21 metals, its reflectance near 633 nm missed the measured one by 4 percentage points in the median, but by 19 to 28 in copper, TiN and AuAl₂, and in an earlier test by 38 in VN."}, "notes": ["The spectrum is that of independent particles, without local fields or spin–orbit coupling. The free electrons' damping isn't calculated, but taken as 0.1 eV. The transitions between bands are smeared by 0.1 eV, and their lifetimes, which would smooth peaks and dips, are left out.", "A reflectance is a flat surface's at normal incidence, and the colour is that of its mirror reflection in daylight. They and ε are means over polarisations. The film is free-standing and has that mean ε, and the sunlight is AM1.5G. The sphere is far smaller than the wavelength, and a value for a range is a mean over photon energy.", "The lowest plasmon is taken as the first energy at which ε₁ rises through zero with an ε₂ under 2, or under 5 if that zero is sharp. The strongest peak of energy loss can lie far higher. Over 8 eV ε₁ often grazes zero, so the plasmon can be many eV wide, and another zero could have counted. Its energy hasn't been tested against measurement."], "structure": {"cell": {"a": 5.878, "b": 8.459, "c": 4.223}, "sites": [["Ir", "4i", 0, 0.2657, 0], ["Pt", "2c", 0.5, 0, 0.5], ["Zn", "4f", 0.25, 0.25, 0.5], ["Zn", "4g", 0.2169, 0, 0]], "relaxed_in": "r²SCAN", "starting_structure": "a calculated one from the Alexandria database"}, "values": {"unscreened_plasma_energy_of_free_electrons_eV": 4.87, "least_unscreened_plasma_energy_over_polarisations_eV": 3.69, "polarisation_of_plasmon_and_onset": "along c", "lowest_plasmon_eV": 13.8, "interband_onset_eV": null, "reflectance_percent": {"450 nm": 45, "550 nm": 52, "633 nm": 55, "650 nm": 56}, "permittivity_at_633_nm": {"ε1": -3.1, "ε2": 14}, "interband_ε2": {"0.5 eV": 60, "0.75 eV": 38, "1 eV": 41, "1.25 eV": 25, "1.5 eV": 18, "2 eV": 13, "3 eV": 12, "5 eV": 5.8}, "plasmonic_quality_−ε1/ε2_at_633_nm": 0.23, "colour_CIELAB": {"L*": 77, "a*": 1, "b*": 6, "C*": 6}, "sunlight_absorbed_by_an_opaque_piece_percent": 39, "daylight_through_a_10_nm_film_percent": 33, "width_of_hyperbolic_range_eV": 0.0, "absorption_of_a_small_sphere_in_water_um2_per_um3": {"400 to 700 nm": 20, "700 to 1350 nm": 5.3}, "mean_interband_ε2_from_800_to_2500_nm": 34}, "ground_state": {"method": "r²SCAN", "program": "dft", "energy_above_hull_meV_per_atom": 44, "magnetic_order": "none"}, "notes_on_the_results": {"notes": ["The free electrons' plasma energy is 4.87 eV (3.7 along a, 5.3 along b and 5.5 along c). The plasmon is given for light polarised along c, where the crystal conducts best. That polarisation's ε₁ first rises through zero at 2.97 eV, but with an ε₂ of 8.1 that is too damped to count as a plasmon. The lowest zero that is sharp, or has little loss, is the plasmon at 13.80 eV.", "For light polarised along c, the ε₂ of the transitions between bands is already over 1 at 0.3 eV, the lowest energy that is looked at, so no onset is given. A clear window, in which it stays under 1 just above the plasmon, is looked for only where the plasmon lies under 5 eV.", "At 633 nm, by axis, ε is 5.7 + 15i along a, −8.3 + 14i along b and −6.5 + 12i along c. Depending on the polarisation, it reflects 44% along a, 63% along b and 59% along c, a contrast of 18 points by the unrounded values.", "The absorption of a small sphere of it in water has no strong, clear peak between 0.5 and 5 eV, but rises to 68 μm² per μm³ by 5 eV. The sphere's plasmon needs ε₁ near −3.5 and a small ε₂.", "From 1.46 eV to 5.30 eV, ε₁ is negative for one polarisation and positive for another, and that is the widest of several such stretches. But to count as hyperbolic it has to be larger in size than ε₂ in both, and no such range is 0.05 eV wide. Within that stretch it comes nearest at 2.24 eV, where ε is 6.9 + 16i along a, −4.7 + 12i along b and −5.3 + 10i along c."]}, "run_times": {"this_property": ["r²SCAN single point with independent-particle optics (7 atoms, 576 k-points, 288-point k-mesh for the optics, 100 bands, k·p interpolation between the k-points): 74 s on 4 vCPUs (AMD EPYC)."]}}